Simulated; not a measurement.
{"formula": "K2CuPu3O12", "space_group": "P-1", "property": "relaxed structure and formation energy", "method": {"name": "r²SCAN+U (U = 1 eV on Pu)", "program": "dft", "known_error": "On 18 oxides and halides of Np and Pu in our tests, each left out of the fit of its elements' energies, it missed measured formation enthalpies by 0.04 eV per atom on average, but, partly against estimated enthalpies, it put some halides 0.05 to 0.27 too low."}, "notes": ["The values with spin–orbit coupling rest on a further run, with no atom moved and the spins started along c. All the others leave it out.", "The hull is built from a list of measured and predicted phases of these elements, in the same method. Most of those were relaxed by a learned potential and then loosely by DFT, which in a few left the potential's cell as it was.", "The energies of the metals with a U, and of O₂, F₂ and Cl₂, each have a shift that is fitted to measured formation enthalpies.", "The density takes Pu's mass number as 244.", "A label such as Pu1 counts that element's sites, in the structure's order.", "The formation energy is relative to bcc K, fcc Cu, Pu's fitted energy and O₂'s fitted energy.", "Our list of phases has no other structure of this formula, so none was compared.", "The moments on plutonium are the spins alone, without the orbital moment, which opposes the spin and is usually as large or larger. The real moments on plutonium, and their order, may be quite different, or they may vanish.", "Plutonium has no stable isotope, so this crystal is radioactive.", "The formation energy isn't corrected for spin–orbit coupling.", "r²SCAN+U can choose the wrong magnetic order, or give one to a crystal that really has none.", "With a U, an order of the f orbitals can distort a crystal far more than it really does."], "caution": "Some of these results are doubtful; see the notes after them.", "values": {"formation_energy_eV_per_atom": -2.18, "energy_above_hull_meV_per_atom": 108, "band_gap_eV": 0.86, "gap_is_direct": false, "least_direct_gap_eV": 0.88, "density_g_per_cm3": 6.48, "volume_Å3_per_atom": 15.18, "magnetic_order": "ferromagnetic", "kind_of_order_is_decided_in_this_method": false, "net_moment_μB_per_formula_unit": 5.0, "band_gap_with_spin_orbit_eV": 0.83, "dimensions_of_bonding": 3, "is_polar": false, "nearest_neighbours_Å": {"Pu–O": 1.76, "Cu–O": 1.92, "K–O": 2.8}, "neighbours": {"K": "10 O at 2.80 to 3.56 Å [2 more O at 3.69 to 3.72 Å]", "Cu": "6 O (2 at 1.92, 2 at 1.94 and 2 at 2.64 Å) [CuO₄ square]", "Pu1": "6 O (2 at 1.76, 2 at 2.13 and 2 at 2.20 Å, the nearest two 180° apart) [PuO₆ octahedron, uneven bonds]", "Pu2": "6 O (2 at 1.87, 2 at 2.11 and 2 at 2.27 Å, the nearest two 180° apart) [PuO₆ octahedron, uneven bonds, angles 81 to 99°]", "Pu3": "6 O (2 at 1.78, 2 at 2.00 and 2 at 2.30 Å, the nearest two 180° apart) [PuO₆ octahedron, uneven bonds, angles 86 to 94°]", "O1": "2 Pu at 2.11 and 2.13 Å (125° apart) and 3 K (1 at 3.12, 1 at 3.19 and 1 at 3.56 Å)", "O2": "1 Pu at 1.87 Å, 1 Cu at 1.94 Å and 1 K at 2.89 Å", "O3": "1 Cu at 1.92 Å, 2 Pu at 2.20 and 2.30 Å and 1 K at 3.24 Å", "O4": "1 Pu at 1.76 Å and 2 K at 2.86 and 2.96 Å", "O5": "2 Pu at 2.00 and 2.27 Å (123° apart) and 2 K at 2.80 and 3.07 Å", "O6": "1 Pu at 1.78 Å, 1 Cu at 2.64 Å and 1 K at 2.85 Å"}, "shortest_distances_of_other_pairs_Å": {"Cu–Pu": 3.31, "K–Pu": 3.73, "Pu–Pu": 3.76}, "lowest_mixture_of_other_formulas": [{"formula": "K2Pu2O7", "space_group": "P-1", "share_of_atoms": 0.611, "formation_energy_eV_per_atom": -2.598, "structure_is_by_analogy": true}, {"formula": "PuO2", "space_group": "Fm-3m", "share_of_atoms": 0.167, "formation_energy_eV_per_atom": -3.613, "structure_is_from": "the Materials Project"}, {"formula": "Cu3O4", "space_group": "P2_1/c", "share_of_atoms": 0.13, "formation_energy_eV_per_atom": -0.753, "structure_is_by_analogy": true}, {"formula": "O2", "share_of_atoms": 0.093}], "energy_above_that_mixture_meV_per_atom": 108}, "structure": {"cell": {"a": 6.629, "b": 7.165, "c": 7.182, "alpha": 63.42, "beta": 70, "gamma": 65.94}, "sites": [["K", "2i", 0.3679, 0.4006, 0.3484], ["Cu", "1a", 0, 0, 0], ["Pu", "1b", 0, 0, 0.5], ["Pu", "1c", 0, 0.5, 0], ["Pu", "1d", 0.5, 0, 0], ["O", "2i", 0.0689, 0.6558, 0.6665], ["O", "2i", 0.0949, 0.6956, 0.0307], ["O", "2i", 0.1681, 0.9289, 0.2061], ["O", "2i", 0.2608, 0.9829, 0.5305], ["O", "2i", 0.3664, 0.3005, 0.0143], ["O", "2i", 0.3705, 0.1081, 0.7773]], "relaxed_in": "r²SCAN+U (U = 1 eV on Pu)", "before_relaxation": {"source": "a calculated one from the Alexandria database", "space_group": "R-3m", "cell": {"a": 7.845, "c": 17.386}, "sites": [["K", "6c", 0, 0, 0.3735], ["Cu", "3a", 0, 0, 0], ["Pu", "9d", 0.5, 0, 0.5], ["O", "18h", 0.1293, 0.8707, 0.9372], ["O", "18h", 0.1301, 0.8699, 0.1915]]}}, "notes_on_the_results": {"notes": ["DFT reaches this structure both by itself and after a learned potential has taken the relaxation's first steps. No distortion of lower symmetry was looked for, except any that an order of spins or orbitals brings, so the crystal may be unstable against one.", "The crystal's relaxation began in space group R-3m with 18 atoms in the primitive cell, and didn't keep that symmetry.", "Through its 6 O, Cu shares edges with 2 Pu, and corners with 4 Pu. Through their 6 O, Pu1 and Pu2 each share corners with 2 Cu and 4 Pu (Pu–O–Pu 123 to 125°). Through its 6 O, Pu3 shares edges with 2 Cu, and corners with 4 Pu (Pu–O–Pu 123°). That count leaves out K.", "The magnetic order is undecided, since the lowest states are too close to rank with confidence.", "The gap depends on the order: in r²SCAN+U and on the same k-points, another state, with opposed spins and no net moment, has a gap that is 0.10 eV wider.", "Occupations of the f shells' natural orbitals, out of 1 for each spin, with U = 1 eV on Pu: Pu1, majority 0.99, 0.68, 0.48, 0.38, 0.30, 0.26, 0.14 and minority 0.62, 0.29 × 2, 0.19 × 2, 0.12, 0.00; Pu3, majority 0.99, 0.66, 0.52, 0.32, 0.29, 0.24, 0.16 and minority 0.60, 0.35, 0.27, 0.23, 0.19, 0.14, 0.00; Pu2, majority 0.99, 0.96, 0.62, 0.36, 0.33, 0.22, 0.18 and minority 0.40, 0.26, 0.19, 0.15, 0.14, 0.06, 0.01. These 5f orbitals are found without spin–orbit coupling, which would mix them, so the real states are combinations of them.", "The electrons with a U may settle in several states, and this is the lowest that a search found in this cell. The orbitals with a U have less symmetry than the starting structure, and the atoms were free to follow.", "The band gap is indirect, from the zone-boundary point k = (0.5, 0, 0) to Γ. Both edges of the gap belong to the majority spin. The least direct gap within one spin lies at Γ. Here k is in the reciprocal axes of the conventional cell.", "The crystal has moments on Cu, which has no U, and in our tests on such compounds the gap in r²SCAN+U was typically a third of HSE06's."]}, "run_times": {"relaxation_and_ground_state": ["The learned potential PET-OMat, first guess at the structure, which DFT may not use (18 atoms): 16 s on 4 vCPUs (Intel Xeon).", "r²SCAN+U single point, 15 runs (18 atoms, spin-polarised): from 51 s to 12 min (both of those: 3×3×3 k-mesh) on 4 vCPUs (Intel Xeon), summing to 49 min.", "r²SCAN+U single point, 62 runs: from 23 s (18 atoms, 80 k-points, spin-polarised, light settings) to 6.5 min (36 atoms, 90 k-points, spin-polarised) on 16 vCPUs, summing to 99 min.", "r²SCAN+U search for the lowest filling of the orbitals, 5 runs (18 atoms, spin-polarised, light settings): from 50 s (12 k-points) to 10 min (2×2×2 k-mesh) on 4 vCPUs (Intel Xeon), summing to 21 min.", "r²SCAN+U single point, with its SCF unconverged (18 atoms, 50 k-points, spin-polarised): 9.7 min on 4 vCPUs (Intel Xeon).", "r²SCAN+U relaxation, 7 runs (18 atoms, spin-polarised): from 56 s (36 k-points, 5 steps) to 36 min (4×4×4 k-mesh, 39 steps) on 16 vCPUs, summing to 74 min.", "r²SCAN+U relaxation, with its SCF unconverged (18 atoms, 72 k-points, spin-polarised, 20 steps): 26 min on 16 vCPUs (Intel Xeon).", "r²SCAN+U relaxation, stopped by an error (18 atoms, 72 k-points, spin-polarised, 40 steps): 64 min on 32 vCPUs (Intel Xeon).", "r²SCAN+U single point with band energies, 3 runs (18 atoms, spin-polarised): from 34 s (48 k-points, bands at 17 k-points) to 4.0 min (180 k-points, bands at 246 k-points) on 16 vCPUs, summing to 7.2 min.", "r²SCAN+U+SOC single point with band energies (18 atoms, 48 k-points, bands at 17 k-points): 5.7 min on 16 vCPUs (Intel Xeon).", "Together these used 96 vCPU-hours."]}}